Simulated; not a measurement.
{"formula": "FeS2", "space_group": "Pa-3", "property": "the gap and the moments in a hybrid functional", "method": {"name": "a hybrid functional, starting from the crystal as relaxed in r²SCAN", "program": "dft", "settings": {"hybrid": "PBE0"}, "run_in": "PBE0", "as_run": ["The DFT code calculated the crystal as relaxed in r²SCAN, with no atom moved, in PBE0, which has 25% exact exchange at every range, with the rest of exchange and correlation from PBE."], "in_general": "Bands and any moments are made self-consistent in the hybrid from the ground state's magnetic order, with atoms held and without spin–orbit coupling. The less a crystal screens, the more exact exchange it needs. In our tests against 125 nonmagnetic solids' measured gaps, HSE06 was mostly nearer where PBE0 gave under 5 eV, which averaged 0.5 too wide. PBE0 was nearer above. Beyond 6.5 eV both fell short. The DFT code gives the levels and the moments, and our own scripts find the band edges among them.", "caveats": ["If this gap lies between the filled and the empty d levels of Fe, a hybrid may overstate it, since in pyrite HSE06 sets such levels over 1 eV farther apart than GW does (Zhang and Jiang, 2021, Front. Chem. 9, 747972)."]}, "notes": ["The DFT code calculated the crystal as relaxed in r²SCAN, with no atom moved, in PBE0, which has 25% exact exchange at every range, with the rest of exchange and correlation from PBE."], "structure": {"cell": {"a": 5.403}, "sites": [["Fe", "4a", 0, 0, 0], ["S", "8c", 0.385, 0.385, 0.385]], "relaxed_in": "r²SCAN", "starting_structure": "a measured one from the Crystallography Open Database"}, "values": {"band_gap_by_PBE0_in_eV": 2.96}, "notes_on_the_results": {"notes": ["Band gap (PBE0): 2.96 eV, direct, at Γ. If this gap lies between the filled and the empty d levels of Fe, a hybrid may overstate it, since in pyrite HSE06 sets such levels over 1 eV farther apart than GW does (Zhang and Jiang, 2021, Front. Chem. 9, 747972). r²SCAN's own gap is 0.91 eV, from a point near k = (0.45, 0, 0) to Γ, and its least direct gap is 0.99 eV. Here k is in the reciprocal axes of the conventional cell."]}, "run_times": {"this_calculation": ["PBE0 single point (12 atoms, 5×5×5 k-mesh): 20 s on 16 vCPUs (Intel Xeon).", "PBE0 single point with band energies (12 atoms, 5×5×5 k-mesh, bands at 4 k-points): 69 s on 16 vCPUs (Intel Xeon).", "Together these used 24 vCPU-minutes."]}}